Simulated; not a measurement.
{"series": "Pt through sheets with a six-atom hole (one ring)", "what_changes": "the sheet", "about": "These values are gathered from the members' own records, and the series may have further members that aren't given here. A pair of members is compared in the methods that have both. The methods disagree on it if two put it in opposite orders, each by more than any stated margin, and it's otherwise too close to tell if one is within that margin. Signs are counted likewise. A percentage is null where the mean size is within the margin. Agreement between methods doesn't show that they're right.", "quantities": [{"quantity": "the barrier for one neutral atom to pass through, from where it lands on the upper face (0 where it falls into the opening; a low one can hide a deep trap, as it leaves out the energy to get away), in eV", "methods_and_checks": ["Plane-wave PAW DFT in our DFT code, on a neutral, free-standing sheet. r²SCAN+rVV10 (in TaS₂ and NbS₂, rev-vdW-DF2) relaxed the minima and paths, which the learned potential PET-MAD-S 1.6 proposed, and the other functionals are single points at its structures. The barriers are unchecked, as we found no measured one for a metal's passage through a known opening. Against related measurements, mostly on supported sheets or bulk crystals, r²SCAN+rVV10 missed two of our marks. Taking a top under the free atom's energy plus 0.3 eV as passable, it gave 4 of 5 reported outcomes (3 of them inferred with DFT's help), but not the only one that was blocked, Au at bilayer silica. For K on graphene it gave a binding 46% (0.46 eV) stronger, and a height just over 7% lower, than those on graphite, against marks of 25% and 7%. It met our marks on 6 bond lengths in graphene's holes (1.2% off on average; 4 are EXAFS fits of N-doped carbon powders) and on adatoms' sites and magnetism (5 of 6 right, but not Co's site). The search can miss a lower path or minimum. A second one, with other random starts and twice the effort, moved 5 of 58 random cases' barriers by over 0.1 eV: one down by 0.4 eV (53%), and four up by 8 to 14%. Another learned potential led DFT to a barrier over 0.1 eV lower in 2 of 27 (by 4 to 5%), and to such a deeper minimum in 1 of 28 (by 7% of its binding). Cells about twice as large moved 10 barriers by 0.05 eV on average (1.5% of their mean, but 45% of the smallest), and their binding energies by up to 7%, though the cases that depend most on the k-mesh weren't among them. In 4 cases VASP, on the same structures, differed by up to 0.02 eV in the barrier (at most 8%) and up to 0.13 eV in the binding energy (29% of that one)."], "members": [{"member": "graphene", "note": "From above the atom relaxes as far as it does from below, so no barrier was found on the way in. What holds it back is the depth of its minimum. In r²SCAN+rVV10 the opening holds the atom 6.6 eV more tightly than the perfect sheet does, so getting away costs more than passing.", "r²SCAN+rVV10": 0.0}, {"member": "monolayer h-BN", "note": "From above the atom relaxes as far as it does from below, so no barrier was found on the way in. What holds it back is the depth of its minimum. In r²SCAN+rVV10 the opening holds the atom 5.6 eV more tightly than the perfect sheet does, so getting away costs more than passing.", "r²SCAN+rVV10": 0.0}]}, {"quantity": "the atom's binding energy in the deepest minimum that was found at the opening with the sheet's atoms in their places, from the free atom (positive where it binds), in eV", "methods_and_checks": ["Plane-wave PAW DFT in our DFT code, on a neutral, free-standing sheet. r²SCAN+rVV10 (in TaS₂ and NbS₂, rev-vdW-DF2) relaxed the minima and paths, which the learned potential PET-MAD-S 1.6 proposed, and the other functionals are single points at its structures. The barriers are unchecked, as we found no measured one for a metal's passage through a known opening. Against related measurements, mostly on supported sheets or bulk crystals, r²SCAN+rVV10 missed two of our marks. Taking a top under the free atom's energy plus 0.3 eV as passable, it gave 4 of 5 reported outcomes (3 of them inferred with DFT's help), but not the only one that was blocked, Au at bilayer silica. For K on graphene it gave a binding 46% (0.46 eV) stronger, and a height just over 7% lower, than those on graphite, against marks of 25% and 7%. It met our marks on 6 bond lengths in graphene's holes (1.2% off on average; 4 are EXAFS fits of N-doped carbon powders) and on adatoms' sites and magnetism (5 of 6 right, but not Co's site). The search can miss a lower path or minimum. A second one, with other random starts and twice the effort, moved 5 of 58 random cases' barriers by over 0.1 eV: one down by 0.4 eV (53%), and four up by 8 to 14%. Another learned potential led DFT to a barrier over 0.1 eV lower in 2 of 27 (by 4 to 5%), and to such a deeper minimum in 1 of 28 (by 7% of its binding). Cells about twice as large moved 10 barriers by 0.05 eV on average (1.5% of their mean, but 45% of the smallest), and their binding energies by up to 7%, though the cases that depend most on the k-mesh weren't among them. In 4 cases VASP, on the same structures, differed by up to 0.02 eV in the barrier (at most 8%) and up to 0.13 eV in the binding energy (29% of that one)."], "members": [{"member": "graphene", "r²SCAN+rVV10": 8.36, "HSE06+rVV10": 8.16, "rev-vdW-DF2": 8.9, "RPBE": 8.01}, {"member": "monolayer h-BN", "r²SCAN+rVV10": 7.27, "HSE06+rVV10": 6.95, "rev-vdW-DF2": 7.28, "RPBE": 6.52}], "agreement": {"margin": 0.1, "all methods": {"on_each_member's_sign": {"agree": 2, "disagree": 0}, "on_each_pair's_order": {"agree": 1, "disagree": 0}}, "HSE06+rVV10 against r²SCAN+rVV10": {"on_each_member's_sign": {"agree": 2, "disagree": 0}, "on_each_pair's_order": {"agree": 1, "disagree": 0}, "mean_difference": -0.26, "mean_absolute_difference_as_percent_of_the_mean_size": 3.3, "mean_absolute_difference_in_changes_between_members_as_percent_of_their_mean_size": 11.0}, "rev-vdW-DF2 against r²SCAN+rVV10": {"on_each_member's_sign": {"agree": 2, "disagree": 0}, "on_each_pair's_order": {"agree": 1, "disagree": 0}, "mean_difference": 0.275, "mean_absolute_difference_as_percent_of_the_mean_size": 3.5, "mean_absolute_difference_in_changes_between_members_as_percent_of_their_mean_size": 48.6}, "RPBE against r²SCAN+rVV10": {"on_each_member's_sign": {"agree": 2, "disagree": 0}, "on_each_pair's_order": {"agree": 1, "disagree": 0}, "mean_difference": -0.55, "mean_absolute_difference_as_percent_of_the_mean_size": 7.0, "mean_absolute_difference_in_changes_between_members_as_percent_of_their_mean_size": 36.7}}}]}